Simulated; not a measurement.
{"formula": "Au4Sn3Sb", "space_group": "I4/mmm", "property": "relaxed structure and formation energy", "method": {"name": "r²SCAN", "program": "dft", "known_error": "On alloys and other crystals with few anions or none in our tests, it missed measured formation enthalpies by 0.05 eV per atom and volumes by 1.5% on average. Its competing phases and elements may have used any of our builds. Put on one zero, their energies agreed within 0.13 meV per atom in nine of ten, but about one magnetic run in fifty ended in another state."}, "notes": ["A learned potential took the relaxation's first steps, and DFT finished it. No distortion of lower symmetry was looked for, except any that an order of spins or orbitals brings, so the crystal may be unstable against one.", "The values with spin–orbit coupling rest on a further run, with no atom moved. All the others leave it out.", "The hull is built from a list of measured and predicted phases of these elements, in the same method. Most of those were relaxed by a learned potential and then loosely by DFT, which in a few left the potential's cell as it was.", "In our tests the cohesive energies of 22 transition metals missed by 0.4 eV per atom on average, and a compound carries its elements' errors in proportion.", "The states at the Fermi level are averaged over about 0.1 eV.", "A label such as Au1 counts that element's sites, in the structure's order.", "The formation energy is relative to fcc Au, grey Sn and rhombohedral Sb.", "Our list of phases has no other structure of this formula, so none was compared.", "r²SCAN puts grey tin, the reference for Sn, about 0.1 eV per atom too far below white tin, the metal (against the real difference in Mehl et al., arXiv:2010.07168). So a metal's formation energy can be about 0.1 eV too high for each Sn atom, as our fit to measured intermetallics also finds, with a wide scatter. That changes its energy above the hull only where elemental Sn is a competing phase."], "structure": {"cell": {"a": 5.685, "c": 11.42}, "sites": [["Au", "4c", 0, 0.5, 0], ["Au", "4e", 0, 0, 0.2473], ["Sn", "2a", 0, 0, 0], ["Sn", "4d", 0, 0.5, 0.25], ["Sb", "2b", 0, 0, 0.5]], "relaxed_in": "r²SCAN", "before_relaxation": {"source": "a calculated one from the Alexandria database", "space_group": "I4/mmm", "cell": {"a": 5.79, "c": 11.38}, "sites": [["Au", "4c", 0, 0.5, 0], ["Au", "4e", 0, 0, 0.2484], ["Sn", "2a", 0, 0, 0], ["Sn", "4d", 0, 0.5, 0.25], ["Sb", "2b", 0, 0, 0.5]]}}, "values": {"formation_energy_eV_per_atom": -0.072, "energy_above_hull_meV_per_atom": 37, "cohesive_energy_eV_per_atom": 3.32, "band_gap_eV": 0.0, "states_at_fermi_level_per_eV_per_atom": 0.44, "unenhanced_sommerfeld_coefficient_mJ_per_K2_per_mol_of_atoms": 1.04, "density_g_per_cm3": 11.39, "volume_Å3_per_atom": 23.06, "magnetic_order": "none", "formation_energy_with_spin_orbit_eV_per_atom": -0.068, "band_gap_with_spin_orbit_eV": 0.0, "states_at_fermi_level_with_spin_orbit_per_eV_per_atom": 0.46, "dimensions_of_bonding": 3, "is_polar": false, "nearest_neighbours_Å": {"Au–Sn": 2.82, "Au–Sb": 2.84}, "neighbours": {"Au1": "4 Sn (2 at 2.84 and 2 at 2.86 Å) and 2 Sb at 2.84 Å", "Au2": "5 Sn (1 at 2.82 and 4 at 2.84 Å) and 1 Sb at 2.89 Å", "Sn1": "6 Au (2 at 2.82 and 4 at 2.84 Å) [octahedron]", "Sn2": "6 Au (4 at 2.84 and 2 at 2.86 Å) [octahedron]", "Sb": "6 Au (4 at 2.84 and 2 at 2.89 Å) [octahedron]"}, "lowest_mixture_of_other_formulas": [{"formula": "AuSn", "space_group": "P6_3/mmc", "share_of_atoms": 0.75, "formation_energy_eV_per_atom": -0.13, "structure_is_from": "the Materials Project"}, {"formula": "AuSb2", "space_group": "Pa-3", "share_of_atoms": 0.188, "formation_energy_eV_per_atom": -0.059, "structure_is_from": "the Materials Project"}, {"formula": "Au", "share_of_atoms": 0.062}], "energy_above_that_mixture_meV_per_atom": 37}, "notes_on_the_results": {"notes": ["The relaxed crystal is itself among the listed phases, one from Alexandria.", "No lower state came from starting with parallel spins."]}, "run_times": {"relaxation_and_ground_state": ["The learned potential PET-MAD, first guess at the structure, which DFT may not use (8 atoms): 11 s on 4 vCPUs (AMD EPYC).", "r²SCAN single point, 2 runs (8 atoms): 6 s (75 k-points, spin-polarised) and 6 s (200 k-points, light settings) on 4 vCPUs (Intel Xeon 6975P-C).", "r²SCAN single point, 2 runs (8 atoms, 200 k-points, spin-polarised, light settings): 3 s each on one H100 GPU.", "r²SCAN single point (8 atoms, 432 k-points): 5 s on 16 vCPUs (AMD EPYC).", "r²SCAN relaxation, 2 runs (8 atoms): 15 s (432 k-points, 4 steps) and 17 s (200 k-points, 5 steps) on 4 vCPUs (Intel Xeon).", "r²SCAN single point with band energies (8 atoms, 245 k-points, bands at 105 k-points): 33 s on 4 vCPUs (Intel Xeon Platinum 8259CL).", "r²SCAN single point with density of states (8 atoms, 5×5×5 k-mesh, 10×10×10 k-mesh for the density of states): 11 s on 4 vCPUs (Intel Xeon 6975P-C).", "r²SCAN+SOC single point with density of states (8 atoms, 5×5×5 k-mesh, 10×10×10 k-mesh for the density of states): 3 s on one H100 GPU.", "Together these used 7.9 vCPU-minutes and 9 s of an H100."]}}